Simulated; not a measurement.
{"formula": "NaBiSnCl6", "space_group": "P-31c", "property": "Mössbauer parameters", "of": {"nucleus": "119Sn"}, "method": {"name": "r²SCAN+rVV10", "program": "dft", "known_error": "In our tests its isomer shifts missed 27 measured ones by 0.12 mm/s on average, and its splittings were typically a quarter off, and too large for tin(II)."}, "notes": ["The parameters are for atoms at rest. Velocities are for the γ ray of 23.87 keV. The splitting has the sign of eQVzz, for the excited level's tabulated quadrupole moment Q of −132 mb (Stone, IAEA, INDC(NDS)-0833, 2021).", "The isomer shift is against CaSnO₃ or SnO₂, from the density at the nucleus by a straight line that is fitted to the measured shifts of 27 sites. How well it ranks similar crystals hasn't been tested.", "Spin–orbit coupling is left out, which can move the gradients at and beside Bi and Sn. In our tests it moved some heavy elements' by next to nothing, and Bi's in Bi₂Se₃ by over half.", "The remaining notes are on the crystal's structure and ground state.", "Without spin–orbit coupling, the gap in r²SCAN+rVV10 of a compound of Pb, Bi or Po can be far wider than the real one, as it is in PbTe and Bi₂Te₃.", "With spin–orbit coupling a gap in r²SCAN+rVV10 is usually too narrow, so it needn't be nearer the real one than the gap without."], "structure": {"cell": {"a": 6.914, "c": 12.287}, "sites": [["Na", "2c", "1/3", "2/3", 0.25], ["Bi", "2d", "2/3", "1/3", 0.25], ["Sn", "2b", 0, 0, 0], ["Cl", "12i", 0.0041, 0.3461, 0.6254]], "relaxed_in": "r²SCAN+rVV10", "starting_structure": "a calculated one from the Alexandria database"}, "values": {"sites": {"Sn": {"isomer_shift_mm_per_s": 4.34, "quadrupole_splitting_mm_per_s": -0.07, "Vzz_1e21_V_per_m2": 0.84, "asymmetry": 0, "Vzz_axis": "along c"}}}, "ground_state": {"method": "r²SCAN+rVV10", "program": "dft", "energy_above_hull_meV_per_atom": 28, "magnetic_order": "none"}, "notes_on_the_results": {"notes": ["By Löwdin's projections, Sn's valence shell holds 1.94 s and 1.26 p electrons, of which the p orbital along the axis of Vzz holds 0.41 electrons, and the two across it 0.42 each on average. These counts move charge from anions to cations, so they compare only between sites with like neighbours, and to about 0.03 electron. In our tests an imbalance of under 0.2 electron followed the gradient poorly. In a few test crystals an s electron was worth about +3.6 mm/s of shift, and a p electron −0.4."]}, "run_times": {"this_property": ["r²SCAN+rVV10 single point with electric field gradients (18 atoms, 75 k-points): 34 s on 4 vCPUs (Intel Xeon).", "r²SCAN+rVV10 single point (18 atoms, 75 k-points): 46 s on 4 vCPUs (Intel Xeon).", "Together these used 5.3 vCPU-minutes."]}}